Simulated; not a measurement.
{"material": "amorphous InLaO₃ on GaN", "family": "amorphous insulators on GaN and silicon carbide", "design": {"channel": "GaN", "host": "La", "guest": "In", "share": 0.5, "nitrogen": 0}, "what": "one periodic stack of amorphous InLaO₃ and GaN(0001), with two interfaces", "formula": "Ga120In21La21H18N120O72", "method": "Quenched from the melt with the learned potential PET-MAD, and partly relaxed in r²SCAN with the channel's inner planes held. The barriers use this stack's line-up, HSE06 edges for the channel, and dielectric-dependent PBE0 edges for the vibrating glass. The channel is two mirrored halves, whose backs are capped with hydrogen and face each other across a gap.", "check_against_measurements": {"summary": "Barriers for holes were compared with 18 photoemission values from three groups, mostly of simple oxides on GaN. A change of insulator within one group's values was 0.63 eV off, against 1.03 eV for predicting no change, but among the metal oxides alone it was hardly better than predicting no change. Barriers for electrons failed the same check (1.6 eV off, no better than no change), and oxynitrides, the interface's own dipole and the other properties are unchecked.", "properties": {"barrier for holes": {"bar": "missed, with an error in a change of 0.63 eV, where 0.5 was allowed and predicting no change gives 1.03", "least_change_taken_as_resolved": "0.65 eV"}}, "failed": {"barrier for electrons": "an error in a change of 1.63 eV, against a bar of 0.50 and 1.60 for predicting no change"}}, "known_limit": "Against 12 measured cases on GaN and SiC, ten of this method's conduction edges were within about 0.8 eV, as often high as low. MgO's was about 3 eV too low, and that of an oxide of Al and Ti 1.5 eV too high. So a change in the barrier for electrons between insulators was no better than predicting none.", "caveats": ["By our own rule, a cell is partly crystallised if its cations' strongest Bragg peak is over half a perfect crystal's. Glassy ones have 0.15 to 0.4 of it, and some lie between.", "The hybrid's gaps of these glasses can miss those of real films by about 2 eV either way. Silica's is 9.9 eV against a measured 8.9 (Afanas'ev and Stesmans, 2000), and MgO's barriers on GaN are 2.3 eV for holes and 0.1 for electrons, against a measured 1.2 and 2.8 (Supardan and colleagues, 2019)."], "against_photoemission": "This very pair wasn't compared. In the check's La₂O₃ on GaN, the barrier for holes is 0.97 eV below one group's measured value. This design may miss by another amount.", "quench_ps": 13.8, "partly_crystallised": false, "strongest_bragg_peak_of_the_cations": 0.391, "barriers_ev": {"electrons": -0.559, "holes": 1.238}, "r2scan_gap_at_one_k_point_ev": 1.909, "largest_force_left_ev_angstrom": 0.079, "structure_from_learned_potential": {"lattice_angstrom": [[9.567, 5.524, 0.0], [-9.567, 5.524, 0.0], [0.0, 0.0, 47.901]], "sites_fractional": [["Ga", 0.9922, 0.494, 0.5853], ["Ga", 0.1626, 0.8294, 0.5838], ["Ga", 0.999, 0.9969, 0.5856], ["Ga", 0.1656, 0.3312, 0.5848], ["Ga", 0.3282, 0.6588, 0.5862], ["Ga", 0.3302, 0.1639, 0.5878], ["Ga", 0.5082, 0.502, 0.5864], ["Ga", 0.6632, 0.8318, 0.5857], ["Ga", 0.4952, 0.9957, 0.5862], ["Ga", 0.6598, 0.3262, 0.585], ["Ga", 0.8342, 0.6708, 0.5838], ["Ga", 0.8339, 0.1646, 0.585], ["N", 0.1631, 0.6606, 0.5723], ["N", 0.3321, 0.9993, 0.5729], ["N", 0.1659, 0.1636, 0.5724], ["N", 0.3365, 0.4979, 0.5729], ["N", 0.494, 0.829, 0.5731], ["N", 0.4951, 0.3286, 0.5726], ["N", 0.6665, 0.6691, 0.5714], ["N", 0.8312, 0.9971, 0.5722], ["N", 0.6637, 0.1605, 0.5726], ["N", 0.8261, 0.4967, 0.5722], ["N", 0.0008, 0.8343, 0.5707], ["N", 0.9986, 0.3315, 0.5717], ["Ga", 0.1665, 0.6656, 0.5315], ["Ga", 0.3337, 0.0009, 0.5319], ["Ga", 0.167, 0.1659, 0.5318], ["Ga", 0.3343, 0.4999, 0.5319], ["Ga", 0.4992, 0.8328, 0.5319], ["Ga", 0.4988, 0.3325, 0.5319], ["Ga", 0.6662, 0.6669, 0.5312], ["Ga", 0.8332, 0.9995, 0.5316], ["Ga", 0.6663, 0.1658, 0.5316], ["Ga", 0.8323, 0.4995, 0.5315], ["Ga", 0.0001, 0.8339, 0.5308], ["Ga", 0.0001, 0.3332, 0.5313], ["N", 0.0, 0.5, 0.5182], ["N", 0.1667, 0.8333, 0.5182], ["N", 0.0, 0.0, 0.5182], ["N", 0.1667, 0.3333, 0.5182], ["N", 0.3333, 0.6667, 0.5182], ["N", 0.3333, 0.1667, 0.5182], ["N", 0.5, 0.5, 0.5182], ["N", 0.6667, 0.8333, 0.5182], ["N", 0.5, 0.0, 0.5182], ["N", 0.6667, 0.3333, 0.5182], ["N", 0.8333, 0.6667, 0.5182], ["N", 0.8333, 0.1667, 0.5182], ["Ga", 0.0, 0.5, 0.4773], ["Ga", 0.1667, 0.8333, 0.4773], ["Ga", 0.0, 0.0, 0.4773], ["Ga", 0.1667, 0.3333, 0.4773], ["Ga", 0.3333, 0.6667, 0.4773], ["Ga", 0.3333, 0.1667, 0.4773], ["Ga", 0.5, 0.5, 0.4773], ["Ga", 0.6667, 0.8333, 0.4773], ["Ga", 0.5, 0.0, 0.4773], ["Ga", 0.6667, 0.3333, 0.4773], ["Ga", 0.8333, 0.6667, 0.4773], ["Ga", 0.8333, 0.1667, 0.4773], ["N", 0.1667, 0.6667, 0.4639], ["N", 0.3333, 1.0, 0.4639], ["N", 0.1667, 0.1667, 0.4639], ["N", 0.3333, 0.5, 0.4639], ["N", 0.5, 0.8333, 0.4639], ["N", 0.5, 0.3333, 0.4639], ["N", 0.6667, 0.6667, 0.4639], ["N", 0.8333, 1.0, 0.4639], ["N", 0.6667, 0.1667, 0.4639], ["N", 0.8333, 0.5, 0.4639], ["N", 0.0, 0.8333, 0.4639], ["N", 1.0, 0.3333, 0.4639], ["Ga", 0.1667, 0.6667, 0.4231], ["Ga", 0.3333, 1.0, 0.4231], ["Ga", 0.1667, 0.1667, 0.4231], ["Ga", 0.3333, 0.5, 0.4231], ["Ga", 0.5, 0.8333, 0.4231], ["Ga", 0.5, 0.3333, 0.4231], ["Ga", 0.6667, 0.6667, 0.4231], ["Ga", 0.8333, 1.0, 0.4231], ["Ga", 0.6667, 0.1667, 0.4231], ["Ga", 0.8333, 0.5, 0.4231], ["Ga", 0.0, 0.8333, 0.4231], ["Ga", 1.0, 0.3333, 0.4231], ["N", 0.0, 0.5, 0.4097], ["N", 0.1667, 0.8333, 0.4097], ["N", 0.0, 0.0, 0.4097], ["N", 0.1667, 0.3333, 0.4097], ["N", 0.3333, 0.6667, 0.4097], ["N", 0.3333, 0.1667, 0.4097], ["N", 0.5, 0.5, 0.4097], ["N", 0.6667, 0.8333, 0.4097], ["N", 0.5, 0.0, 0.4097], ["N", 0.6667, 0.3333, 0.4097], ["N", 0.8333, 0.6667, 0.4097], ["N", 0.8333, 0.1667, 0.4097], ["Ga", 0.0, 0.5, 0.3689], ["Ga", 0.1667, 0.8333, 0.3689], ["Ga", 0.0, 0.0, 0.3689], ["Ga", 0.1667, 0.3333, 0.3689], ["Ga", 0.3333, 0.6667, 0.3689], ["Ga", 0.3333, 0.1667, 0.3689], ["Ga", 0.5, 0.5, 0.3689], ["Ga", 0.6667, 0.8333, 0.3689], ["Ga", 0.5, 0.0, 0.3689], ["Ga", 0.6667, 0.3333, 0.3689], ["Ga", 0.8333, 0.6667, 0.3689], ["Ga", 0.8333, 0.1667, 0.3689], ["N", 0.1667, 0.6667, 0.3555], ["N", 0.3333, 1.0, 0.3555], ["N", 0.1667, 0.1667, 0.3555], ["N", 0.3333, 0.5, 0.3555], ["N", 0.5, 0.8333, 0.3555], ["N", 0.5, 0.3333, 0.3555], ["N", 0.6667, 0.6667, 0.3555], ["N", 0.8333, 1.0, 0.3555], ["N", 0.6667, 0.1667, 0.3555], ["N", 0.8333, 0.5, 0.3555], ["N", 0.0, 0.8333, 0.3555], ["N", 1.0, 0.3333, 0.3555], ["H", 0.3333, 1.0, 0.3342], ["H", 0.1667, 0.1667, 0.3342], ["H", 0.3333, 0.5, 0.3342], ["H", 0.5, 0.8333, 0.3342], ["H", 0.6667, 0.6667, 0.3342], ["H", 0.6667, 0.1667, 0.3342], ["H", 0.8333, 0.5, 0.3342], ["H", 0.0, 0.8333, 0.3342], ["H", 1.0, 0.3333, 0.3342], ["Ga", 0.0074, 0.4998, 0.9986], ["Ga", 0.1665, 0.8359, 0.0], ["Ga", 0.9958, 0.9988, 0.0001], ["Ga", 0.168, 0.331, 0.0019], ["Ga", 0.3339, 0.669, 0.0], ["Ga", 0.3316, 0.1643, 0.9979], ["Ga", 0.4981, 0.4968, 0.0091], ["Ga", 0.6638, 0.8311, 0.0011], ["Ga", 0.5, 0.0002, 0.9996], ["Ga", 0.6718, 0.3343, 0.9999], ["Ga", 0.8361, 0.6633, 0.9989], ["Ga", 0.8346, 0.17, 0.9998], ["N", 0.1676, 0.6688, 0.0134], ["N", 0.3338, 0.0021, 0.0133], ["N", 0.1664, 0.1626, 0.0135], ["N", 0.3336, 0.5023, 0.0148], ["N", 0.4988, 0.8331, 0.0139], ["N", 0.4992, 0.3294, 0.0134], ["N", 0.6687, 0.6636, 0.0137], ["N", 0.8307, 0.9994, 0.0135], ["N", 0.666, 0.1667, 0.0137], ["N", 0.8396, 0.5002, 0.013], ["N", 0.9969, 0.8322, 0.0132], ["N", 0.0032, 0.3338, 0.0139], ["Ga", 0.1662, 0.6669, 0.0539], ["Ga", 0.3336, 0.0001, 0.0538], ["Ga", 0.1669, 0.1654, 0.054], ["Ga", 0.3313, 0.5008, 0.0556], ["Ga", 0.4995, 0.8336, 0.0542], ["Ga", 0.4997, 0.3297, 0.0549], ["Ga", 0.6697, 0.6687, 0.0551], ["Ga", 0.8336, 0.0008, 0.0541], ["Ga", 0.6666, 0.1661, 0.054], ["Ga", 0.8348, 0.5002, 0.0537], ["Ga", 0.0, 0.8334, 0.0539], ["Ga", 0.9996, 0.3336, 0.0542], ["N", 0.0, 0.5, 0.0676], ["N", 0.1667, 0.8333, 0.0676], ["N", 0.0, 0.0, 0.0676], ["N", 0.1667, 0.3333, 0.0676], ["N", 0.3333, 0.6667, 0.0676], ["N", 0.3333, 0.1667, 0.0676], ["N", 0.5, 0.5, 0.0676], ["N", 0.6667, 0.8333, 0.0676], ["N", 0.5, 0.0, 0.0676], ["N", 0.6667, 0.3333, 0.0676], ["N", 0.8333, 0.6667, 0.0676], ["N", 0.8333, 0.1667, 0.0676], ["Ga", 0.0, 0.5, 0.1084], ["Ga", 0.1667, 0.8333, 0.1084], ["Ga", 0.0, 0.0, 0.1084], ["Ga", 0.1667, 0.3333, 0.1084], ["Ga", 0.3333, 0.6667, 0.1084], ["Ga", 0.3333, 0.1667, 0.1084], ["Ga", 0.5, 0.5, 0.1084], ["Ga", 0.6667, 0.8333, 0.1084], ["Ga", 0.5, 0.0, 0.1084], ["Ga", 0.6667, 0.3333, 0.1084], ["Ga", 0.8333, 0.6667, 0.1084], ["Ga", 0.8333, 0.1667, 0.1084], ["N", 0.1667, 0.6667, 0.1218], ["N", 0.3333, 1.0, 0.1218], ["N", 0.1667, 0.1667, 0.1218], ["N", 0.3333, 0.5, 0.1218], ["N", 0.5, 0.8333, 0.1218], ["N", 0.5, 0.3333, 0.1218], ["N", 0.6667, 0.6667, 0.1218], ["N", 0.8333, 1.0, 0.1218], ["N", 0.6667, 0.1667, 0.1218], ["N", 0.8333, 0.5, 0.1218], ["N", 0.0, 0.8333, 0.1218], ["N", 1.0, 0.3333, 0.1218], ["Ga", 0.1667, 0.6667, 0.1627], ["Ga", 0.3333, 1.0, 0.1627], ["Ga", 0.1667, 0.1667, 0.1627], ["Ga", 0.3333, 0.5, 0.1627], ["Ga", 0.5, 0.8333, 0.1627], ["Ga", 0.5, 0.3333, 0.1627], ["Ga", 0.6667, 0.6667, 0.1627], ["Ga", 0.8333, 1.0, 0.1627], ["Ga", 0.6667, 0.1667, 0.1627], ["Ga", 0.8333, 0.5, 0.1627], ["Ga", 0.0, 0.8333, 0.1627], ["Ga", 1.0, 0.3333, 0.1627], ["N", 0.0, 0.5, 0.176], ["N", 0.1667, 0.8333, 0.176], ["N", 0.0, 0.0, 0.176], ["N", 0.1667, 0.3333, 0.176], ["N", 0.3333, 0.6667, 0.176], ["N", 0.3333, 0.1667, 0.176], ["N", 0.5, 0.5, 0.176], ["N", 0.6667, 0.8333, 0.176], ["N", 0.5, 0.0, 0.176], ["N", 0.6667, 0.3333, 0.176], ["N", 0.8333, 0.6667, 0.176], ["N", 0.8333, 0.1667, 0.176], ["Ga", 0.0, 0.5, 0.2169], ["Ga", 0.1667, 0.8333, 0.2169], ["Ga", 0.0, 0.0, 0.2169], ["Ga", 0.1667, 0.3333, 0.2169], ["Ga", 0.3333, 0.6667, 0.2169], ["Ga", 0.3333, 0.1667, 0.2169], ["Ga", 0.5, 0.5, 0.2169], ["Ga", 0.6667, 0.8333, 0.2169], ["Ga", 0.5, 0.0, 0.2169], ["Ga", 0.6667, 0.3333, 0.2169], ["Ga", 0.8333, 0.6667, 0.2169], ["Ga", 0.8333, 0.1667, 0.2169], ["N", 0.1667, 0.6667, 0.2302], ["N", 0.3333, 1.0, 0.2302], ["N", 0.1667, 0.1667, 0.2302], ["N", 0.3333, 0.5, 0.2302], ["N", 0.5, 0.8333, 0.2302], ["N", 0.5, 0.3333, 0.2302], ["N", 0.6667, 0.6667, 0.2302], ["N", 0.8333, 1.0, 0.2302], ["N", 0.6667, 0.1667, 0.2302], ["N", 0.8333, 0.5, 0.2302], ["N", 0.0, 0.8333, 0.2302], ["N", 1.0, 0.3333, 0.2302], ["H", 0.3333, 1.0, 0.2515], ["H", 0.1667, 0.1667, 0.2515], ["H", 0.3333, 0.5, 0.2515], ["H", 0.5, 0.8333, 0.2515], ["H", 0.6667, 0.6667, 0.2515], ["H", 0.6667, 0.1667, 0.2515], ["H", 0.8333, 0.5, 0.2515], ["H", 0.0, 0.8333, 0.2515], ["H", 1.0, 0.3333, 0.2515], ["In", 0.6286, 0.1119, 0.8043], ["O", 0.9565, 0.24, 0.7294], ["O", 0.3395, 0.1763, 0.959], ["O", 0.4192, 0.0293, 0.8199], ["O", 0.7617, 0.2548, 0.9042], ["In", 0.816, 0.8368, 0.6464], ["In", 0.9489, 0.2831, 0.8873], ["O", 0.8329, 0.6581, 0.9602], ["O", 0.8328, 0.1809, 0.9623], ["O", 0.5691, 0.9002, 0.8165], ["O", 0.7995, 0.8079, 0.9136], ["O", 0.6313, 0.4473, 0.9107], ["La", 0.9633, 0.7421, 0.7062], ["O", 0.3839, 0.0341, 0.7268], ["O", 0.4225, 0.3011, 0.6925], ["La", 0.2686, 0.0626, 0.8537], ["La", 0.7788, 0.5092, 0.6477], ["O", 0.1566, 0.8207, 0.6218], ["O", 0.1652, 0.85, 0.962], ["O", 0.1679, 0.3385, 0.7889], ["O", 0.6485, 0.8044, 0.9635], ["O", 0.1133, 0.9847, 0.7461], ["La", 0.7331, 0.9991, 0.9359], ["La", 0.6137, 0.3815, 0.8654], ["O", 0.1193, 0.2857, 0.9104], ["In", 0.004, 0.1664, 0.6454], ["O", 0.5618, 0.8228, 0.6866], ["La", 0.3139, 0.0377, 0.7733], ["O", 0.3262, 0.6598, 0.9618], ["O", 0.7094, 0.5188, 0.7283], ["O", 0.3254, 0.1601, 0.6273], ["In", 0.1626, 0.1664, 0.9397], ["La", 0.0099, 0.1242, 0.8166], ["In", 0.6706, 0.1551, 0.6441], ["O", 0.1365, 0.9566, 0.6823], ["In", 0.6091, 0.8101, 0.7821], ["O", 0.4931, 0.9949, 0.9615], ["La", 0.2954, 0.4573, 0.8744], ["O", 0.867, 0.5121, 0.8617], ["O", 0.0705, 0.3154, 0.8506], ["In", 0.9934, 0.836, 0.9386], ["O", 0.4882, 0.9899, 0.6267], ["In", 0.3403, 0.7974, 0.8219], ["O", 0.2788, 0.7954, 0.7803], ["O", 0.1002, 0.5075, 0.8967], ["In", 0.8416, 0.429, 0.8203], ["O", 0.3905, 0.5587, 0.9149], ["O", 0.3316, 0.6036, 0.8322], ["In", 0.9192, 0.8942, 0.7619], ["In", 0.8775, 0.2749, 0.7637], ["In", 0.069, 0.6533, 0.8715], ["O", 0.1046, 0.6533, 0.7309], ["In", 0.1357, 0.4566, 0.8162], ["O", 0.316, 0.644, 0.6257], ["La", 0.3053, 0.8088, 0.9325], ["O", 0.1173, 0.013, 0.9083], ["O", 0.0228, 0.9693, 0.8478], ["O", 0.2262, 0.1313, 0.8081], ["O", 0.6474, 0.3044, 0.6236], ["O", 0.2099, 0.3403, 0.9649], ["In", 0.2713, 0.9782, 0.6493], ["O", 0.8092, 0.8362, 0.7255], ["In", 0.722, 0.5355, 0.7711], ["La", 0.7493, 0.0176, 0.7102], ["La", 0.0926, 0.4493, 0.7028], ["O", 0.8779, 0.4591, 0.7736], ["La", 0.5258, 0.1847, 0.9326], ["O", 0.6742, 0.3535, 0.9623], ["La", 0.3597, 0.3729, 0.6498], ["O", 0.8684, 0.0101, 0.6733], ["O", 0.8476, 0.6953, 0.6215], ["O", 0.8243, 0.0597, 0.8818], ["La", 0.5943, 0.0346, 0.8692], ["O", 0.8224, 0.9686, 0.7864], ["O", 0.5745, 0.612, 0.7735], ["O", 0.8385, 0.1684, 0.6238], ["O", 0.3881, 0.3361, 0.8504], ["O", 0.9702, 0.4928, 0.6232], ["O", 0.2578, 0.8238, 0.86], ["La", 0.201, 0.1479, 0.7094], ["O", 0.6901, 0.2352, 0.8406], ["La", 0.3573, 0.8077, 0.7189], ["O", 0.0313, 0.499, 0.9602], ["La", 0.5715, 0.2593, 0.7211], ["O", 0.9911, 0.9953, 0.6239], ["In", 0.931, 0.949, 0.8848], ["O", 0.3033, 0.8167, 0.6693], ["O", 0.6857, 0.1813, 0.6863], ["La", 0.8618, 0.482, 0.9296], ["O", 0.6564, 0.1535, 0.7623], ["O", 0.5221, 0.9409, 0.9101], ["O", 0.543, 0.5045, 0.624], ["O", 0.5572, 0.8343, 0.7425], ["O", 0.9929, 0.5799, 0.6773], ["In", 0.4782, 0.8102, 0.6475], ["In", 0.188, 0.4736, 0.9382], ["O", 0.0413, 0.715, 0.9113], ["La", 0.6051, 0.6149, 0.9355], ["O", 0.6509, 0.8332, 0.6244], ["In", 0.1398, 0.6503, 0.6432], ["O", 0.6602, 0.4444, 0.8107], ["O", 0.061, 0.5923, 0.8177], ["O", 0.3215, 0.5711, 0.7097], ["O", 0.4412, 0.2763, 0.7617], ["O", 0.9176, 0.7214, 0.7774], ["O", 0.8801, 0.2543, 0.8061], ["O", 0.9894, 0.003, 0.9612], ["In", 0.0664, 0.6583, 0.7733], ["O", 0.1368, 0.2817, 0.6796], ["La", 0.3994, 0.3806, 0.7987], ["La", 0.5774, 0.6418, 0.7155], ["O", 0.1665, 0.3258, 0.6228], ["O", 0.7644, 0.68, 0.6776], ["O", 0.4688, 0.1507, 0.8828]]}, "structure_after_r2scan": {"lattice_angstrom": [[9.567, 5.524, 0.0], [-9.567, 5.524, 0.0], [0.0, 0.0, 47.901]], "sites_fractional": [["Ga", 0.9922, 0.4951, 0.5851], ["Ga", 0.1627, 0.8305, 0.5837], ["Ga", 0.9992, 0.9978, 0.5858], ["Ga", 0.1662, 0.3327, 0.5847], ["Ga", 0.3282, 0.6598, 0.5862], ["Ga", 0.33, 0.164, 0.588], ["Ga", 0.5077, 0.5021, 0.5864], ["Ga", 0.6627, 0.8319, 0.5859], ["Ga", 0.496, 0.9965, 0.5861], ["Ga", 0.6597, 0.3263, 0.5848], ["Ga", 0.8342, 0.6724, 0.5836], ["Ga", 0.8335, 0.1657, 0.5848], ["N", 0.1633, 0.6619, 0.5722], ["N", 0.3324, 0.0001, 0.573], ["N", 0.1662, 0.1644, 0.5725], ["N", 0.3367, 0.4992, 0.5729], ["N", 0.4941, 0.8296, 0.573], ["N", 0.4946, 0.3286, 0.5726], ["N", 0.6659, 0.6694, 0.5714], ["N", 0.8311, 0.9976, 0.5724], ["N", 0.6638, 0.1613, 0.5723], ["N", 0.8258, 0.4978, 0.5721], ["N", 0.001, 0.8356, 0.5707], ["N", 0.9988, 0.3324, 0.5717], ["Ga", 0.1665, 0.6658, 0.5316], ["Ga", 0.3337, 0.0011, 0.5319], ["Ga", 0.167, 0.166, 0.5319], ["Ga", 0.3344, 0.5002, 0.532], ["Ga", 0.4992, 0.8328, 0.532], ["Ga", 0.4985, 0.3325, 0.5319], ["Ga", 0.6661, 0.667, 0.5313], ["Ga", 0.8332, 0.9994, 0.5318], ["Ga", 0.6663, 0.1658, 0.5315], ["Ga", 0.8322, 0.4997, 0.5315], ["Ga", 0.0001, 0.8342, 0.5308], ["Ga", 0.0001, 0.3333, 0.5313], ["N", 0.0, 0.5, 0.5182], ["N", 0.1667, 0.8333, 0.5182], ["N", 0.0, 0.0, 0.5182], ["N", 0.1667, 0.3333, 0.5182], ["N", 0.3333, 0.6667, 0.5182], ["N", 0.3333, 0.1667, 0.5182], ["N", 0.5, 0.5, 0.5182], ["N", 0.6667, 0.8333, 0.5182], ["N", 0.5, 0.0, 0.5182], ["N", 0.6667, 0.3333, 0.5182], ["N", 0.8333, 0.6667, 0.5182], ["N", 0.8333, 0.1667, 0.5182], ["Ga", 0.0, 0.5, 0.4773], ["Ga", 0.1667, 0.8333, 0.4773], ["Ga", 0.0, 0.0, 0.4773], ["Ga", 0.1667, 0.3333, 0.4773], ["Ga", 0.3333, 0.6667, 0.4773], ["Ga", 0.3333, 0.1667, 0.4773], ["Ga", 0.5, 0.5, 0.4773], ["Ga", 0.6667, 0.8333, 0.4773], ["Ga", 0.5, 0.0, 0.4773], ["Ga", 0.6667, 0.3333, 0.4773], ["Ga", 0.8333, 0.6667, 0.4773], ["Ga", 0.8333, 0.1667, 0.4773], ["N", 0.1667, 0.6667, 0.4639], ["N", 0.3333, 1.0, 0.4639], ["N", 0.1667, 0.1667, 0.4639], ["N", 0.3333, 0.5, 0.4639], ["N", 0.5, 0.8333, 0.4639], ["N", 0.5, 0.3333, 0.4639], ["N", 0.6667, 0.6667, 0.4639], ["N", 0.8333, 1.0, 0.4639], ["N", 0.6667, 0.1667, 0.4639], ["N", 0.8333, 0.5, 0.4639], ["N", 0.0, 0.8333, 0.4639], ["N", 1.0, 0.3333, 0.4639], ["Ga", 0.1667, 0.6667, 0.4231], ["Ga", 0.3333, 1.0, 0.4231], ["Ga", 0.1667, 0.1667, 0.4231], ["Ga", 0.3333, 0.5, 0.4231], ["Ga", 0.5, 0.8333, 0.4231], ["Ga", 0.5, 0.3333, 0.4231], ["Ga", 0.6667, 0.6667, 0.4231], ["Ga", 0.8333, 1.0, 0.4231], ["Ga", 0.6667, 0.1667, 0.4231], ["Ga", 0.8333, 0.5, 0.4231], ["Ga", 0.0, 0.8333, 0.4231], ["Ga", 1.0, 0.3333, 0.4231], ["N", 0.0, 0.5, 0.4097], ["N", 0.1667, 0.8333, 0.4097], ["N", 0.0, 0.0, 0.4097], ["N", 0.1667, 0.3333, 0.4097], ["N", 0.3333, 0.6667, 0.4097], ["N", 0.3333, 0.1667, 0.4097], ["N", 0.5, 0.5, 0.4097], ["N", 0.6667, 0.8333, 0.4097], ["N", 0.5, 0.0, 0.4097], ["N", 0.6667, 0.3333, 0.4097], ["N", 0.8333, 0.6667, 0.4097], ["N", 0.8333, 0.1667, 0.4097], ["Ga", 0.0, 0.5, 0.3689], ["Ga", 0.1667, 0.8333, 0.3689], ["Ga", 0.0, 0.0, 0.3689], ["Ga", 0.1667, 0.3333, 0.3689], ["Ga", 0.3333, 0.6667, 0.3689], ["Ga", 0.3333, 0.1667, 0.3689], ["Ga", 0.5, 0.5, 0.3689], ["Ga", 0.6667, 0.8333, 0.3689], ["Ga", 0.5, 0.0, 0.3689], ["Ga", 0.6667, 0.3333, 0.3689], ["Ga", 0.8333, 0.6667, 0.3689], ["Ga", 0.8333, 0.1667, 0.3689], ["N", 0.1667, 0.6667, 0.3555], ["N", 0.3333, 1.0, 0.3555], ["N", 0.1667, 0.1667, 0.3555], ["N", 0.3333, 0.5, 0.3555], ["N", 0.5, 0.8333, 0.3555], ["N", 0.5, 0.3333, 0.3555], ["N", 0.6667, 0.6667, 0.3555], ["N", 0.8333, 1.0, 0.3555], ["N", 0.6667, 0.1667, 0.3555], ["N", 0.8333, 0.5, 0.3555], ["N", 0.0, 0.8333, 0.3555], ["N", 1.0, 0.3333, 0.3555], ["H", 0.3333, 1.0, 0.3342], ["H", 0.1667, 0.1667, 0.3342], ["H", 0.3333, 0.5, 0.3342], ["H", 0.5, 0.8333, 0.3342], ["H", 0.6667, 0.6667, 0.3342], ["H", 0.6667, 0.1667, 0.3342], ["H", 0.8333, 0.5, 0.3342], ["H", 0.0, 0.8333, 0.3342], ["H", 1.0, 0.3333, 0.3342], ["Ga", 0.0109, 0.5026, 0.9995], ["Ga", 0.1684, 0.8383, 0.9992], ["Ga", 0.9988, 0.0023, 0.9995], ["Ga", 0.169, 0.3325, 0.0023], ["Ga", 0.3363, 0.6719, 0.0003], ["Ga", 0.3336, 0.1672, 0.9978], ["Ga", 0.4989, 0.4991, 0.0082], ["Ga", 0.6667, 0.8356, 1.0], ["Ga", 0.5021, 0.0035, 0.9992], ["Ga", 0.6734, 0.3375, 0.0002], ["Ga", 0.8389, 0.6669, 0.9987], ["Ga", 0.8363, 0.1733, 0.9998], ["N", 0.1708, 0.6729, 0.0136], ["N", 0.3354, 0.0041, 0.0129], ["N", 0.1685, 0.1646, 0.0135], ["N", 0.3348, 0.5045, 0.0147], ["N", 0.5021, 0.8368, 0.0136], ["N", 0.5007, 0.3322, 0.0134], ["N", 0.6699, 0.6667, 0.0129], ["N", 0.8337, 0.0025, 0.0132], ["N", 0.6674, 0.1693, 0.0137], ["N", 0.8418, 0.5034, 0.013], ["N", 0.9998, 0.8358, 0.0128], ["N", 0.0048, 0.3357, 0.0143], ["Ga", 0.1667, 0.6677, 0.0539], ["Ga", 0.3337, 0.0004, 0.0535], ["Ga", 0.167, 0.1654, 0.054], ["Ga", 0.3316, 0.501, 0.0555], ["Ga", 0.5001, 0.8344, 0.054], ["Ga", 0.4997, 0.3302, 0.0547], ["Ga", 0.6697, 0.6691, 0.0546], ["Ga", 0.834, 0.0011, 0.0538], ["Ga", 0.6665, 0.1663, 0.0539], ["Ga", 0.8351, 0.5007, 0.0537], ["Ga", 0.0005, 0.834, 0.0536], ["Ga", 0.9997, 0.3336, 0.0544], ["N", 0.0, 0.5, 0.0676], ["N", 0.1667, 0.8333, 0.0676], ["N", 0.0, 0.0, 0.0676], ["N", 0.1667, 0.3333, 0.0676], ["N", 0.3333, 0.6667, 0.0676], ["N", 0.3333, 0.1667, 0.0676], ["N", 0.5, 0.5, 0.0676], ["N", 0.6667, 0.8333, 0.0676], ["N", 0.5, 0.0, 0.0676], ["N", 0.6667, 0.3333, 0.0676], ["N", 0.8333, 0.6667, 0.0676], ["N", 0.8333, 0.1667, 0.0676], ["Ga", 0.0, 0.5, 0.1084], ["Ga", 0.1667, 0.8333, 0.1084], ["Ga", 0.0, 0.0, 0.1084], ["Ga", 0.1667, 0.3333, 0.1084], ["Ga", 0.3333, 0.6667, 0.1084], ["Ga", 0.3333, 0.1667, 0.1084], ["Ga", 0.5, 0.5, 0.1084], ["Ga", 0.6667, 0.8333, 0.1084], ["Ga", 0.5, 0.0, 0.1084], ["Ga", 0.6667, 0.3333, 0.1084], ["Ga", 0.8333, 0.6667, 0.1084], ["Ga", 0.8333, 0.1667, 0.1084], ["N", 0.1667, 0.6667, 0.1218], ["N", 0.3333, 1.0, 0.1218], ["N", 0.1667, 0.1667, 0.1218], ["N", 0.3333, 0.5, 0.1218], ["N", 0.5, 0.8333, 0.1218], ["N", 0.5, 0.3333, 0.1218], ["N", 0.6667, 0.6667, 0.1218], ["N", 0.8333, 1.0, 0.1218], ["N", 0.6667, 0.1667, 0.1218], ["N", 0.8333, 0.5, 0.1218], ["N", 0.0, 0.8333, 0.1218], ["N", 1.0, 0.3333, 0.1218], ["Ga", 0.1667, 0.6667, 0.1627], ["Ga", 0.3333, 1.0, 0.1627], ["Ga", 0.1667, 0.1667, 0.1627], ["Ga", 0.3333, 0.5, 0.1627], ["Ga", 0.5, 0.8333, 0.1627], ["Ga", 0.5, 0.3333, 0.1627], ["Ga", 0.6667, 0.6667, 0.1627], ["Ga", 0.8333, 1.0, 0.1627], ["Ga", 0.6667, 0.1667, 0.1627], ["Ga", 0.8333, 0.5, 0.1627], ["Ga", 0.0, 0.8333, 0.1627], ["Ga", 1.0, 0.3333, 0.1627], ["N", 0.0, 0.5, 0.176], ["N", 0.1667, 0.8333, 0.176], ["N", 0.0, 0.0, 0.176], ["N", 0.1667, 0.3333, 0.176], ["N", 0.3333, 0.6667, 0.176], ["N", 0.3333, 0.1667, 0.176], ["N", 0.5, 0.5, 0.176], ["N", 0.6667, 0.8333, 0.176], ["N", 0.5, 0.0, 0.176], ["N", 0.6667, 0.3333, 0.176], ["N", 0.8333, 0.6667, 0.176], ["N", 0.8333, 0.1667, 0.176], ["Ga", 0.0, 0.5, 0.2169], ["Ga", 0.1667, 0.8333, 0.2169], ["Ga", 0.0, 0.0, 0.2169], ["Ga", 0.1667, 0.3333, 0.2169], ["Ga", 0.3333, 0.6667, 0.2169], ["Ga", 0.3333, 0.1667, 0.2169], ["Ga", 0.5, 0.5, 0.2169], ["Ga", 0.6667, 0.8333, 0.2169], ["Ga", 0.5, 0.0, 0.2169], ["Ga", 0.6667, 0.3333, 0.2169], ["Ga", 0.8333, 0.6667, 0.2169], ["Ga", 0.8333, 0.1667, 0.2169], ["N", 0.1667, 0.6667, 0.2302], ["N", 0.3333, 1.0, 0.2302], ["N", 0.1667, 0.1667, 0.2302], ["N", 0.3333, 0.5, 0.2302], ["N", 0.5, 0.8333, 0.2302], ["N", 0.5, 0.3333, 0.2302], ["N", 0.6667, 0.6667, 0.2302], ["N", 0.8333, 1.0, 0.2302], ["N", 0.6667, 0.1667, 0.2302], ["N", 0.8333, 0.5, 0.2302], ["N", 0.0, 0.8333, 0.2302], ["N", 1.0, 0.3333, 0.2302], ["H", 0.3333, 1.0, 0.2515], ["H", 0.1667, 0.1667, 0.2515], ["H", 0.3333, 0.5, 0.2515], ["H", 0.5, 0.8333, 0.2515], ["H", 0.6667, 0.6667, 0.2515], ["H", 0.6667, 0.1667, 0.2515], ["H", 0.8333, 0.5, 0.2515], ["H", 0.0, 0.8333, 0.2515], ["H", 1.0, 0.3333, 0.2515], ["In", 0.6157, 0.1095, 0.8013], ["O", 0.9649, 0.2474, 0.7281], ["O", 0.3435, 0.1795, 0.9588], ["O", 0.4194, 0.0353, 0.82], ["O", 0.7724, 0.2671, 0.9033], ["In", 0.8168, 0.842, 0.6471], ["In", 0.9612, 0.3067, 0.8834], ["O", 0.8423, 0.6669, 0.96], ["O", 0.8364, 0.1913, 0.9625], ["O", 0.5655, 0.9047, 0.8154], ["O", 0.8211, 0.8342, 0.9118], ["O", 0.657, 0.4638, 0.9103], ["La", 0.9438, 0.7185, 0.7072], ["O", 0.363, 0.053, 0.7278], ["O", 0.4116, 0.3086, 0.6953], ["La", 0.2831, 0.0783, 0.8556], ["La", 0.7757, 0.5112, 0.6463], ["O", 0.1538, 0.8225, 0.6218], ["O", 0.1695, 0.8513, 0.961], ["O", 0.2236, 0.3765, 0.7886], ["O", 0.6614, 0.8211, 0.9622], ["O", 0.1178, 0.0648, 0.7588], ["La", 0.7539, 0.0175, 0.9341], ["La", 0.6486, 0.3913, 0.866], ["O", 0.1153, 0.2911, 0.9104], ["In", 0.0042, 0.1713, 0.6448], ["O", 0.5626, 0.8389, 0.6865], ["La", 0.3187, 0.0631, 0.7753], ["O", 0.3359, 0.6678, 0.962], ["O", 0.7115, 0.5225, 0.7261], ["O", 0.3235, 0.1606, 0.6279], ["In", 0.1698, 0.1759, 0.9388], ["La", 0.0476, 0.1452, 0.8103], ["In", 0.6693, 0.1554, 0.6444], ["O", 0.1185, 0.9466, 0.684], ["In", 0.6161, 0.8201, 0.782], ["O", 0.4972, 0.0036, 0.9609], ["La", 0.3148, 0.4724, 0.8754], ["O", 0.9147, 0.4802, 0.8616], ["O", 0.0986, 0.3258, 0.8502], ["In", 0.0021, 0.8459, 0.9372], ["O", 0.4918, 0.9918, 0.626], ["In", 0.3356, 0.8048, 0.8205], ["O", 0.2879, 0.8245, 0.778], ["O", 0.1406, 0.5391, 0.8991], ["In", 0.8662, 0.4375, 0.8182], ["O", 0.4043, 0.547, 0.9177], ["O", 0.3441, 0.6236, 0.8341], ["In", 0.9177, 0.9017, 0.7608], ["In", 0.8872, 0.2805, 0.7629], ["In", 0.0896, 0.6633, 0.8733], ["O", 0.1204, 0.6549, 0.7293], ["In", 0.1567, 0.4688, 0.8161], ["O", 0.3149, 0.648, 0.6257], ["La", 0.3216, 0.8168, 0.9328], ["O", 0.1346, 0.0284, 0.9064], ["O", 0.039, 0.9917, 0.845], ["O", 0.2695, 0.1721, 0.8124], ["O", 0.6486, 0.3054, 0.6233], ["O", 0.2104, 0.341, 0.9655], ["In", 0.2532, 0.9771, 0.6504], ["O", 0.8243, 0.8554, 0.7229], ["In", 0.7265, 0.5306, 0.77], ["La", 0.7515, 0.0278, 0.7103], ["La", 0.1031, 0.4565, 0.7023], ["O", 0.8833, 0.4642, 0.7713], ["La", 0.5327, 0.1947, 0.9324], ["O", 0.677, 0.3601, 0.9626], ["La", 0.3591, 0.3749, 0.6507], ["O", 0.8639, 0.0194, 0.6723], ["O", 0.8461, 0.6999, 0.6213], ["O", 0.8364, 0.0785, 0.8803], ["La", 0.6068, 0.0392, 0.8675], ["O", 0.8272, 0.9784, 0.7867], ["O", 0.5975, 0.6285, 0.7726], ["O", 0.8385, 0.1731, 0.6236], ["O", 0.4353, 0.3764, 0.8533], ["O", 0.9707, 0.4975, 0.6228], ["O", 0.2624, 0.8397, 0.8593], ["La", 0.1836, 0.1401, 0.7104], ["O", 0.7063, 0.2374, 0.8352], ["La", 0.3616, 0.822, 0.7187], ["O", 0.0421, 0.5043, 0.9616], ["La", 0.5684, 0.2682, 0.7204], ["O", 0.9944, 0.9983, 0.6242], ["In", 0.9508, 0.9766, 0.8824], ["O", 0.3003, 0.8235, 0.6694], ["O", 0.6748, 0.1827, 0.6866], ["La", 0.8741, 0.485, 0.9317], ["O", 0.6711, 0.1461, 0.7602], ["O", 0.5356, 0.9378, 0.9084], ["O", 0.5411, 0.5021, 0.6239], ["O", 0.5598, 0.8381, 0.742], ["O", 0.9883, 0.5731, 0.6771], ["In", 0.4767, 0.8144, 0.6474], ["In", 0.1996, 0.4798, 0.9388], ["O", 0.0276, 0.7135, 0.9097], ["La", 0.6302, 0.6346, 0.9337], ["O", 0.6487, 0.8311, 0.6246], ["In", 0.1387, 0.6535, 0.6434], ["O", 0.7099, 0.4932, 0.8143], ["O", 0.0871, 0.6135, 0.8138], ["O", 0.3346, 0.5863, 0.707], ["O", 0.5097, 0.3058, 0.7689], ["O", 0.9334, 0.7273, 0.7645], ["O", 0.9426, 0.298, 0.8039], ["O", 0.9979, 0.0106, 0.9604], ["In", 0.0805, 0.6647, 0.7711], ["O", 0.1377, 0.2828, 0.6793], ["La", 0.4389, 0.4143, 0.8034], ["La", 0.5774, 0.6514, 0.7149], ["O", 0.1685, 0.3305, 0.6227], ["O", 0.7534, 0.6785, 0.6769], ["O", 0.489, 0.1612, 0.8822]]}, "definitions": "The barrier for holes is the channel's valence edge less the insulator's, and that for electrons is the insulator's conduction edge less the channel's. By our own rule, the glass's valence edge passes over one filled level for every 20 anions, which in oxides usually puts it 0.2 to 0.7 eV under the highest, and with nitrogen can put it further. Its conduction edge passes over up to as many empty levels that are spread over fewer than ten atoms.", "run_times": ["r²SCAN and HSE06 on the channel's crystal (4 atoms): 11 s on 16 vCPUs (Intel Xeon).", "melt, quench and vibrations of the glass with PET-MAD, 6 runs (100 atoms): 862 to 1,964 s each on 4 vCPUs (AMD EPYC, Intel Xeon).", "r²SCAN relaxation of the glass in the DFT code, 6 runs (100 atoms): 172 to 938 s each on 16 vCPUs (AMD EPYC, Intel Xeon).", "levels of the glass in the DFT code, once with HSE06 and twice with dielectric-dependent PBE0, 6 runs (100 atoms): 306 to 519 s each on 16 vCPUs (AMD EPYC, Intel Xeon).", "melt and quench of the insulator on the channel with PET-MAD, 10 runs (282 atoms): 583 to 1,349 s each on 16 vCPUs (AMD EPYC, Intel Xeon).", "r²SCAN relaxation of the stack in the DFT code, 10 runs (372 atoms): 438 to 1,055 s each on 16 vCPUs (AMD EPYC, Intel Xeon)."]}